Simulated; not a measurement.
{"material": "amorphous SiO₂/largely crystalline HfO₂ with an oxide layer of 75% Sr and 25% Ta", "family": "dipole layers between amorphous silica and largely crystalline hafnia", "design": {"dopant": "Sr", "codopant": "Ta", "share": 25}, "added_cations_1e14_per_cm2": {"Sr": 5.44, "Ta": 1.81}, "method": "Learned potentials made this structure. NEP89 quenched the two films, and PET-MAD relaxed them, and then, with every mass set to 25 u, melted the middle of the stack at 5000 K, held it at 3200 K for 4.5 ps, cooled it to 1400 K in 9 ps and then to 100 K, and relaxed it. r²SCAN at 500 eV (PAW, Γ point, dipole correction) then relaxed it for up to 12 steps, towards 0.12 eV/Å. Atoms tagged 0 stayed where the potentials put them, and those tagged 2 moved as one body. The undoped stacks' and crystalline oxides' values were calculated beforehand in the DFT code, with the same PAW files. A threshold shift is the vacuum step of a blank, which is the same stack with a layer of HfO₂, less this stack's.", "check_against_measurements": "This method missed its check: for six elements, differences between mean shifts were 0.32 V off, where 0.25 was allowed and predicting no change gives 0.44. That supports a large change's direction, and not its size. The other quantities are unchecked. Measured with Sr alone, in other stacks: the most negative of five caps of unknown dose (Kirsch et al., Applied Physics Letters, 2008), whose shifts were 0.25 to 0.6 V in size (Sivasubramani et al., VLSI Symposium 2007).", "limits": "There is no silicon channel, gate metal or fixed charge, and the layer was put at the interface by hand. The potentials have no explicit long-range electrostatics. PET-MAD's energies favour large dipoles more than r²SCAN's do, so it probably exaggerates differences between layers. The slab's free faces can set its gap. The melt's height is fixed by an assumed volume for each oxide, which the added thickness mostly repeats.", "note": "This is one small glass. Its step scatters from glass to glass by 0.6 to 1.2 V, depending on the layer, so only the mean of many is a prediction. A state's shares are as the DFT code divides it among the atoms, and another division would give other shares.", "zero_of_the_shifts": "The blank only adds HfO₂ to HfO₂, which should shift nothing, yet its vacuum step lies 0.26 ± 0.05 V from that of the stack with no layer, for an unknown cause. So the zero of these shifts is unsure by about that much, and those from the blank were mostly more negative than the measured ones.", "threshold_shift_of_all_cells_V": {"mean": -0.908, "standard_error": 0.078, "cells": 128, "mean_from_the_stack_with_no_layer": -0.643}, "r2SCAN": {"vacuum_step_hafnia_less_silica_eV": 0.546, "slab_gap_eV": 3.614, "highest_filled_state_shares": {"Si": 0.0, "O": 0.96, "Hf": 0.04, "Ta": 0.0, "Sr": 0.0}, "lowest_empty_state_shares": {"Si": 0.24, "O": 0.66, "Hf": 0.01, "Ta": 0.01, "Sr": 0.09}, "threshold_shift_V": -2.074, "largest_force_left_eV_per_angstrom": 0.127, "dopants": {"Sr": {"effective_coordination_number": 5.52, "oxygen_bond_angstrom": 2.508, "share_of_its_oxygens_on_Si": 0.32, "share_of_its_oxygens_on_Hf": 0.61}, "Ta": {"effective_coordination_number": 4.95, "oxygen_bond_angstrom": 1.949, "share_of_its_oxygens_on_Si": 0.09, "share_of_its_oxygens_on_Hf": 0.64}}, "Si_O_Si_bridges": 45, "oxygens_on_one_Si": 6, "O_O_bonds": 0}, "structure_from_the_learned_potentials": {"cell_angstrom": [10.5, 10.5, 29.0], "elements": "Si O O O O O O O O O Si O Si O O Si Si Si O O O O Si O O O O O Si O O Si O O O Si Si O O O O O O O O Si O Si O O Si Si Si O Si Si Si Si O O Si O O Si O O O Si O O Si O O O Hf Hf Hf O O Hf Hf O O O O Hf O O O Hf O O Hf O O O Hf O O Hf Hf Hf O Hf O O O O Hf O Hf O O O Hf Hf O O O O Hf O Hf O Hf O O O O Hf O O O O O O O Hf O O O O Hf Hf Ta O Sr Ta O O Sr Sr O O O Sr O Sr O O O Sr O", "tags": "1011111110001011000010010010010011111100010010001011111110001100110001112112111111112222111212121212212112212222211121222121221212221121112112221111111111111111111", "positions_angstrom": [[6.854, 4.295, 11.579], [1.604, 3.578, 8.558], [8.958, 1.511, 9.73], [1.61, 2.418, 11.029], [7.633, 5.721, 11.929], [8.026, 9.592, 9.628], [7.314, 0.512, 11.68], [6.096, 4.561, 10.118], [5.438, 9.506, 10.574], [5.848, 6.997, 8.921], [1.526, 3.075, 7.025], [8.261, 9.441, 5.294], [8.513, 1.604, 11.294], [1.726, 1.472, 6.96], [9.886, 7.048, 11.651], [0.615, 6.489, 10.751], [8.939, 3.014, 5.94], [4.393, 4.19, 6.967], [9.164, 0.213, 7.417], [5.529, 4.785, 5.909], [3.67, 0.888, 10.504], [5.599, 0.946, 6.122], [9.341, 0.075, 5.799], [10.333, 9.328, 13.229], [7.541, 5.536, 7.478], [2.897, 3.779, 6.361], [3.58, 1.921, 13.061], [0.413, 10.182, 5.537], [8.28, 0.438, 8.737], [1.913, 6.687, 11.672], [4.138, 5.215, 8.2], [7.196, 8.347, 5.926], [0.434, 4.888, 10.451], [7.425, 8.263, 11.736], [0.446, 9.726, 10.473], [0.329, 10.29, 12.025], [1.385, 8.923, 9.35], [5.926, 4.17, 12.834], [1.435, 9.415, 7.777], [3.192, 10.084, 5.889], [8.231, 4.339, 5.237], [9.81, 1.087, 12.125], [5.116, 2.912, 7.663], [6.744, 0.899, 8.452], [8.394, 6.783, 9.65], [7.1, 5.345, 5.919], [7.702, 2.66, 6.964], [7.386, 6.855, 8.422], [2.922, 8.982, 9.873], [7.171, 6.848, 5.238], [1.614, 3.786, 10.148], [5.047, 5.697, 9.517], [2.752, 1.466, 11.757], [7.97, 3.098, 11.512], [4.147, 10.031, 9.716], [8.344, 6.981, 11.244], [7.015, 9.611, 10.889], [1.708, 10.411, 6.521], [7.702, 8.119, 7.455], [9.097, 1.572, 5.148], [10.023, 8.792, 14.772], [3.566, 5.414, 13.221], [4.488, 10.1, 8.118], [6.295, 1.896, 7.261], [0.828, 7.391, 9.403], [1.836, 0.253, 12.418], [5.653, 8.899, 5.944], [4.717, 10.113, 6.509], [10.487, 3.394, 6.451], [2.986, 4.454, 10.689], [3.195, 5.702, 11.728], [4.426, 6.408, 10.877], [4.675, 5.975, 23.852], [1.236, 5.992, 20.152], [7.283, 7.575, 16.371], [6.114, 9.478, 22.325], [10.33, 2.468, 18.713], [1.183, 8.086, 18.005], [9.122, 0.791, 18.194], [7.748, 0.732, 19.769], [2.358, 7.759, 19.659], [2.832, 6.157, 16.368], [6.314, 2.462, 20.198], [8.744, 8.126, 17.747], [2.233, 5.977, 23.8], [0.863, 2.477, 22.32], [9.926, 9.477, 23.851], [4.999, 0.728, 22.034], [3.598, 6.141, 19.345], [4.497, 6.104, 17.473], [8.875, 9.429, 19.936], [10.248, 7.727, 22.037], [5.142, 2.509, 18.536], [5.0, 7.726, 22.038], [5.749, 6.265, 15.838], [10.249, 4.228, 22.036], [10.256, 9.538, 18.447], [2.233, 2.477, 23.793], [6.202, 7.523, 18.198], [8.78, 4.226, 23.429], [6.117, 2.477, 22.33], [7.796, 4.396, 19.793], [9.926, 5.976, 23.851], [7.654, 7.638, 19.709], [3.807, 8.173, 17.452], [4.999, 4.226, 22.037], [2.275, 0.725, 21.838], [8.865, 2.491, 20.114], [0.864, 5.978, 22.325], [2.233, 9.481, 23.798], [3.527, 4.224, 23.426], [7.484, 2.48, 23.807], [7.527, 4.222, 21.844], [9.095, 4.014, 18.15], [2.502, 4.325, 19.596], [5.168, 9.58, 18.267], [7.527, 0.732, 21.844], [1.123, 2.42, 20.244], [7.526, 7.727, 21.844], [4.674, 9.476, 23.849], [3.527, 0.725, 23.423], [8.891, 6.095, 19.624], [6.114, 5.976, 22.327], [6.451, 5.93, 20.275], [3.528, 7.725, 23.427], [7.484, 9.48, 23.798], [6.317, 9.517, 20.044], [2.277, 4.228, 21.839], [1.061, 9.527, 20.145], [8.778, 7.726, 23.427], [9.928, 2.475, 23.848], [10.248, 0.726, 22.033], [6.126, 9.329, 16.23], [1.244, 3.878, 18.125], [4.675, 2.474, 23.852], [3.984, 0.823, 18.041], [6.478, 0.834, 18.152], [2.547, 0.728, 19.661], [7.484, 5.978, 23.8], [1.113, 0.792, 18.173], [9.334, 2.664, 16.03], [2.276, 7.726, 21.843], [0.864, 9.477, 22.324], [8.78, 0.726, 23.428], [2.553, 8.054, 15.842], [3.613, 2.546, 19.885], [10.471, 5.999, 17.582], [7.936, 3.855, 16.531], [6.54, 2.807, 15.747], [8.312, 5.635, 16.082], [1.07, 1.318, 15.771], [4.501, 3.71, 14.556], [10.072, 10.014, 15.863], [0.7, 7.736, 15.203], [3.617, 9.432, 19.729], [7.853, 0.596, 16.067], [3.745, 8.058, 14.426], [4.366, 10.315, 14.396], [8.484, 8.244, 14.831], [4.04, 4.087, 17.804], [2.534, 9.974, 15.755], [5.604, 6.699, 13.386], [6.652, 4.031, 18.087]]}, "structure_after_r2SCAN": {"cell_angstrom": [10.5, 10.5, 29.0], "elements": "Si O O O O O O O O O Si O Si O O Si Si Si O O O O Si O O O O O Si O O Si O O O Si Si O O O O O O O O Si O Si O O Si Si Si O Si Si Si Si O O Si O O Si O O O Si O O Si O O O Hf Hf Hf O O Hf Hf O O O O Hf O O O Hf O O Hf O O O Hf O O Hf Hf Hf O Hf O O O O Hf O Hf O O O Hf Hf O O O O Hf O Hf O Hf O O O O Hf O O O O O O O Hf O O O O Hf Hf Ta O Sr Ta O O Sr Sr O O O Sr O Sr O O O Sr O", "tags": "1011111110001011000010010010010011111100010010001011111110001100110001112112111111112222111212121212212112212222211121222121221212221121112112221111111111111111111", "positions_angstrom": [[6.811, 4.268, 11.57], [1.604, 3.578, 8.558], [8.942, 1.536, 9.704], [1.604, 2.444, 10.996], [7.611, 5.687, 11.887], [8.038, 9.592, 9.615], [7.348, 0.494, 11.674], [6.073, 4.551, 10.094], [5.449, 9.525, 10.546], [5.848, 6.997, 8.921], [1.526, 3.075, 7.025], [8.261, 9.441, 5.294], [8.511, 1.621, 11.274], [1.726, 1.472, 6.96], [9.867, 7.019, 11.632], [0.581, 6.499, 10.705], [8.939, 3.014, 5.94], [4.393, 4.19, 6.967], [9.164, 0.213, 7.417], [5.529, 4.785, 5.909], [3.696, 0.934, 10.471], [5.599, 0.946, 6.122], [9.341, 0.075, 5.799], [10.42, 9.267, 12.902], [7.541, 5.536, 7.478], [2.897, 3.779, 6.361], [3.477, 1.975, 13.076], [0.413, 10.182, 5.537], [8.28, 0.438, 8.737], [1.889, 6.744, 11.583], [4.138, 5.215, 8.2], [7.196, 8.347, 5.926], [0.405, 4.899, 10.413], [7.395, 8.235, 11.676], [0.436, 9.841, 10.283], [0.357, 10.346, 11.829], [1.397, 8.921, 9.317], [5.863, 4.124, 12.794], [1.435, 9.415, 7.777], [3.192, 10.084, 5.889], [8.231, 4.339, 5.237], [9.84, 1.126, 12.064], [5.116, 2.912, 7.663], [6.744, 0.899, 8.452], [8.401, 6.768, 9.635], [7.1, 5.345, 5.919], [7.702, 2.66, 6.964], [7.386, 6.855, 8.422], [2.92, 9.002, 9.876], [7.171, 6.848, 5.238], [1.595, 3.812, 10.136], [5.044, 5.695, 9.504], [2.767, 1.508, 11.72], [7.951, 3.096, 11.494], [4.147, 10.049, 9.718], [8.328, 6.951, 11.236], [7.02, 9.606, 10.871], [1.708, 10.411, 6.521], [7.702, 8.119, 7.455], [9.097, 1.572, 5.148], [10.19, 8.598, 14.381], [3.524, 5.499, 13.142], [4.488, 10.1, 8.118], [6.295, 1.896, 7.261], [0.794, 7.412, 9.364], [1.832, 0.288, 12.303], [5.653, 8.899, 5.944], [4.717, 10.113, 6.509], [10.487, 3.394, 6.451], [2.962, 4.493, 10.643], [3.159, 5.758, 11.659], [4.391, 6.445, 10.805], [5.036, 5.916, 23.207], [1.56, 5.937, 19.482], [7.538, 7.423, 15.869], [6.475, 9.419, 21.68], [10.677, 2.38, 18.137], [1.458, 7.963, 17.371], [9.435, 0.776, 17.528], [8.116, 0.663, 19.151], [2.687, 7.685, 19.037], [3.132, 6.056, 15.924], [6.697, 2.429, 19.477], [9.026, 7.97, 17.174], [2.595, 5.918, 23.156], [1.225, 2.418, 21.675], [10.287, 9.418, 23.207], [5.36, 0.669, 21.389], [3.958, 6.034, 18.904], [4.834, 6.027, 17.079], [9.245, 9.38, 19.274], [10.609, 7.668, 21.392], [5.529, 2.433, 17.778], [5.361, 7.667, 21.394], [5.987, 6.122, 15.388], [10.611, 4.169, 21.391], [10.59, 9.486, 17.778], [2.595, 2.419, 23.148], [6.481, 7.454, 17.691], [9.141, 4.167, 22.784], [6.478, 2.418, 21.685], [8.086, 4.286, 19.152], [10.287, 5.918, 23.207], [8.038, 7.529, 19.111], [4.037, 8.061, 17.048], [5.36, 4.167, 21.393], [2.636, 0.666, 21.193], [9.252, 2.435, 19.536], [1.226, 5.919, 21.681], [2.595, 9.422, 23.154], [3.888, 4.166, 22.781], [7.846, 2.421, 23.163], [7.888, 4.164, 21.2], [9.263, 3.728, 17.355], [2.818, 4.213, 18.965], [5.511, 9.455, 17.792], [7.888, 0.673, 21.2], [1.527, 2.394, 19.61], [7.887, 7.668, 21.199], [5.036, 9.417, 23.204], [3.889, 0.666, 22.779], [9.232, 5.923, 18.933], [6.475, 5.917, 21.683], [6.818, 5.873, 19.653], [3.89, 7.666, 22.782], [7.845, 9.421, 23.154], [6.708, 9.415, 19.487], [2.638, 4.17, 21.195], [1.424, 9.452, 19.472], [9.14, 7.667, 22.783], [10.289, 2.417, 23.204], [10.609, 0.667, 21.389], [6.367, 9.171, 15.712], [1.482, 3.82, 17.491], [5.036, 2.415, 23.207], [4.331, 0.689, 17.276], [6.8, 0.655, 17.602], [2.903, 0.668, 19.002], [7.846, 5.919, 23.156], [1.415, 0.763, 17.551], [9.181, 2.586, 15.014], [2.638, 7.668, 21.198], [1.225, 9.418, 21.679], [9.141, 0.668, 22.784], [2.704, 7.95, 15.457], [3.987, 2.424, 19.157], [10.722, 5.864, 16.963], [8.026, 3.783, 15.872], [6.404, 2.597, 15.621], [8.534, 5.533, 15.447], [1.103, 1.188, 14.982], [4.324, 3.846, 14.568], [10.246, 9.809, 15.478], [0.869, 7.531, 14.722], [3.981, 9.416, 19.192], [8.027, 0.459, 15.493], [3.932, 8.206, 14.093], [4.545, 10.5, 14.595], [8.653, 8.102, 14.326], [4.263, 4.023, 17.219], [2.495, 9.842, 15.43], [5.584, 6.799, 13.149], [6.832, 4.216, 17.508]]}, "run_times": ["melt and quench of 2 cells with the learned potential PET-MAD, 64 runs (163 atoms): 2,571 to 5,003 s each on 4 vCPUs (AMD EPYC, Intel Xeon).", "r²SCAN relaxation, 128 runs (163 atoms): 130 to 856 s each on 16 vCPUs (AMD EPYC, Intel Xeon).", "HSE06 single point, 4 runs (163 atoms): 419 to 709 s each on 16 vCPUs (AMD EPYC, Intel Xeon)."]}